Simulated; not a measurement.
{"series": "Responses to fields and strains: ZrO2 with 4 X on cation sites and 4 Nb on cation sites, in a cell of 32 formula units, stress-free", "what_changes": "the element X", "about": "These values are gathered from the members' own records, and the series may have further members that aren't given here. A pair of members is compared in the methods that have both. The methods disagree on it if two put it in opposite orders, each by more than any stated margin, and it's otherwise too close to tell if one is within that margin. Signs are counted likewise. A percentage is null where the mean size is within the margin. Agreement between methods doesn't show that they're right.", "quantities": [{"quantity": "the polar phase's mean static permittivity", "methods_and_checks": ["DFT, for one domain at 0 K, from structures that the learned potential PET-MAD proposed. Each functional has its own relaxations. Against measurements, the static permittivity of stress-free cells in r²SCAN+rVV10 had errors of −31 to +145% (8 values) in HfO2 and its alloys and −11 to +27% (6 values) in ZrO2 and its alloys."], "members": [{"member": "Al", "r²SCAN+rVV10": 27.8, "r²SCAN": 30.9, "PBEsol": 28.3, "LDA": 27.0}, {"member": "Ga", "note": "No value in r²SCAN+rVV10. It relaxed to a structure nearer to the tetragonal phase."}, {"member": "In", "r²SCAN+rVV10": 26.4, "r²SCAN": 27.6, "PBEsol": 28.0, "LDA": 25.8, "HSE06": 27.1}, {"member": "Sc", "r²SCAN+rVV10": 26.6, "r²SCAN": 27.6, "PBEsol": 28.0, "LDA": 25.9, "HSE06": 26.6}, {"member": "Y", "r²SCAN+rVV10": 27.5, "r²SCAN": 29.1, "PBEsol": 28.8, "LDA": 26.4, "HSE06": 28.8}, {"member": "La", "note": "In r²SCAN+rVV10 and PBEsol the polar cell lies 40 to 43% of the way from the pure phase to the tetragonal phase, so its piezoelectric constants can be far from an undistorted one's. In r²SCAN+rVV10 the polar cell would deform if it were wholly free, so its permittivity is only that of a held cell. The polar phase's ions don't respond linearly to fields of ±1 MV/cm in r²SCAN+rVV10, so its linear values may hold only for much smaller ones.", "PBEsol": 45.1, "LDA": 34.5}, {"member": "Gd", "note": "In HSE06 the polar cell lies 38% of the way from the pure phase to the tetragonal phase, so its piezoelectric constants can be far from an undistorted one's.", "r²SCAN+rVV10": 28.6, "r²SCAN": 31.2, "PBEsol": 29.7, "LDA": 27.2, "HSE06": 35.8}, {"member": "Lu", "r²SCAN+rVV10": 26.4, "r²SCAN": 27.6, "PBEsol": 27.8, "LDA": 25.6, "HSE06": 27.1}]}, {"quantity": "the polar phase's e33, in C/m²", "methods_and_checks": ["DFT, for one domain at 0 K, from structures that the learned potential PET-MAD proposed. Each functional has its own relaxations. Signs are for an axis along the polarisation, as counted from the fluorite structure. This quantity wasn't checked against measurements in HfO2 or ZrO2."], "members": [{"member": "Al", "r²SCAN+rVV10": -1.83, "r²SCAN": -2.09, "PBEsol": -1.72, "LDA": -1.71}, {"member": "Ga", "note": "No value in r²SCAN+rVV10. It relaxed to a structure nearer to the tetragonal phase."}, {"member": "In", "r²SCAN+rVV10": -1.93, "r²SCAN": -1.9, "PBEsol": -1.82, "LDA": -1.94, "HSE06": -2.01}, {"member": "Sc", "r²SCAN+rVV10": -1.71, "r²SCAN": -1.64, "PBEsol": -1.6, "LDA": -1.75, "HSE06": -1.64}, {"member": "Y", "r²SCAN+rVV10": -2.07, "r²SCAN": -2.08, "PBEsol": -1.84, "LDA": -2.01, "HSE06": -2.23}, {"member": "La", "note": "No value in r²SCAN+rVV10. It's unstable against some strain, so nothing that rests on its stiffness is given. In r²SCAN+rVV10 and PBEsol the polar cell lies 40 to 43% of the way from the pure phase to the tetragonal phase, so its piezoelectric constants can be far from an undistorted one's. In r²SCAN+rVV10 the polar cell would deform if it were wholly free. The polar phase's ions don't respond linearly to fields of ±1 MV/cm in r²SCAN+rVV10, so its linear values may hold only for much smaller ones.", "PBEsol": -2.93, "LDA": -1.84}, {"member": "Gd", "note": "In HSE06 the polar cell lies 38% of the way from the pure phase to the tetragonal phase, so its piezoelectric constants can be far from an undistorted one's.", "r²SCAN+rVV10": -2.44, "r²SCAN": -2.72, "PBEsol": -2.11, "LDA": -2.25, "HSE06": -2.04}, {"member": "Lu", "r²SCAN+rVV10": -1.78, "r²SCAN": -1.71, "PBEsol": -1.62, "LDA": -1.78, "HSE06": -1.77}], "agreement": {"margin": 0.015, "all methods": {"on_each_member's_sign": {"agree": 7, "disagree": 0}, "on_each_pair's_order": {"agree": 13, "disagree": 7, "too_close_to_tell": 1}}, "LDA against PBEsol": {"on_each_member's_sign": {"agree": 7, "disagree": 0}, "on_each_pair's_order": {"agree": 16, "disagree": 5}, "mean_difference": 0.0514, "mean_absolute_difference_as_percent_of_the_mean_size": 13.5, "mean_absolute_difference_in_changes_between_members_as_percent_of_their_mean_size": 81.5}, "r²SCAN+rVV10 against PBEsol": {"on_each_member's_sign": {"agree": 6, "disagree": 0}, "on_each_pair's_order": {"agree": 15, "disagree": 0}, "mean_difference": -0.175, "mean_absolute_difference_as_percent_of_the_mean_size": 9.8, "mean_absolute_difference_in_changes_between_members_as_percent_of_their_mean_size": 45.6}, "r²SCAN against PBEsol": {"on_each_member's_sign": {"agree": 6, "disagree": 0}, "on_each_pair's_order": {"agree": 13, "disagree": 1, "too_close_to_tell": 1}, "mean_difference": -0.238, "mean_absolute_difference_as_percent_of_the_mean_size": 13.4, "mean_absolute_difference_in_changes_between_members_as_percent_of_their_mean_size": 116.9}, "HSE06 against PBEsol": {"on_each_member's_sign": {"agree": 5, "disagree": 0}, "on_each_pair's_order": {"agree": 9, "disagree": 1}, "mean_difference": -0.14, "mean_absolute_difference_as_percent_of_the_mean_size": 9.3, "mean_absolute_difference_in_changes_between_members_as_percent_of_their_mean_size": 86.3}}}, {"quantity": "the polar phase's d33 with its plane clamped, in pm/V", "methods_and_checks": ["DFT, for one domain at 0 K, from structures that the learned potential PET-MAD proposed. Each functional has its own relaxations. Signs are for an axis along the polarisation, as counted from the fluorite structure. This quantity wasn't checked against measurements in HfO2 or ZrO2."], "members": [{"member": "Al", "note": "Its own record lists a doubt. The polar phase's softest strain has a modulus of 42 GPa in r²SCAN+rVV10, 28 GPa in r²SCAN, 41 GPa in PBEsol and 48 GPa in LDA, so the constants d that involve it are uncertain.", "r²SCAN+rVV10": -5.41, "r²SCAN": -6.18, "PBEsol": -5.46, "LDA": -4.76}, {"member": "Ga", "note": "No value in r²SCAN+rVV10. It relaxed to a structure nearer to the tetragonal phase."}, {"member": "In", "r²SCAN+rVV10": -5.45, "r²SCAN": -5.38, "PBEsol": -5.34, "LDA": -5.5, "HSE06": -5.65}, {"member": "Sc", "r²SCAN+rVV10": -4.71, "r²SCAN": -4.48, "PBEsol": -4.53, "LDA": -4.81, "HSE06": -4.35}, {"member": "Y", "r²SCAN+rVV10": -5.99, "r²SCAN": -6.04, "PBEsol": -5.45, "LDA": -5.75, "HSE06": -6.54}, {"member": "La", "note": "No value in r²SCAN+rVV10. It's unstable against some strain, so nothing that rests on its stiffness is given. In r²SCAN+rVV10 and PBEsol the polar cell lies 40 to 43% of the way from the pure phase to the tetragonal phase, so its piezoelectric constants can be far from an undistorted one's. In r²SCAN+rVV10 the polar cell would deform if it were wholly free. The polar phase's softest strain has a modulus of 4 GPa in PBEsol and 51 GPa in LDA, so the constants d that involve it are uncertain. The polar phase's ions don't respond linearly to fields of ±1 MV/cm in r²SCAN+rVV10, so its linear values may hold only for much smaller ones.", "PBEsol": -59.61, "LDA": -5.28}, {"member": "Gd", "note": "In HSE06 the polar cell lies 38% of the way from the pure phase to the tetragonal phase, so its piezoelectric constants can be far from an undistorted one's. The polar phase's softest strain has a modulus of 73 GPa in r²SCAN+rVV10, 56 GPa in r²SCAN, 70 GPa in PBEsol, 80 GPa in LDA and 23 GPa in HSE06, so the constants d that involve it are uncertain.", "r²SCAN+rVV10": -7.33, "r²SCAN": -8.37, "PBEsol": -6.43, "LDA": -6.68, "HSE06": -7.08}, {"member": "Lu", "r²SCAN+rVV10": -5.02, "r²SCAN": -4.8, "PBEsol": -4.71, "LDA": -4.99, "HSE06": -4.9}], "agreement": {"margin": 0.05, "all methods": {"on_each_member's_sign": {"agree": 7, "disagree": 0}, "on_each_pair's_order": {"agree": 14, "disagree": 6, "too_close_to_tell": 1}}, "LDA against PBEsol": {"on_each_member's_sign": {"agree": 7, "disagree": 0}, "on_each_pair's_order": {"agree": 14, "disagree": 5, "too_close_to_tell": 2}, "mean_difference": 7.68, "mean_absolute_difference_as_percent_of_the_mean_size": 61.5, "mean_absolute_difference_in_changes_between_members_as_percent_of_their_mean_size": 98.3}, "r²SCAN+rVV10 against PBEsol": {"on_each_member's_sign": {"agree": 6, "disagree": 0}, "on_each_pair's_order": {"agree": 13, "disagree": 0, "too_close_to_tell": 2}, "mean_difference": -0.332, "mean_absolute_difference_as_percent_of_the_mean_size": 6.5, "mean_absolute_difference_in_changes_between_members_as_percent_of_their_mean_size": 52.0}, "r²SCAN against PBEsol": {"on_each_member's_sign": {"agree": 6, "disagree": 0}, "on_each_pair's_order": {"agree": 14, "disagree": 0, "too_close_to_tell": 1}, "mean_difference": -0.555, "mean_absolute_difference_as_percent_of_the_mean_size": 10.7, "mean_absolute_difference_in_changes_between_members_as_percent_of_their_mean_size": 105.3}, "HSE06 against PBEsol": {"on_each_member's_sign": {"agree": 5, "disagree": 0}, "on_each_pair's_order": {"agree": 10, "disagree": 0}, "mean_difference": -0.412, "mean_absolute_difference_as_percent_of_the_mean_size": 9.1, "mean_absolute_difference_in_changes_between_members_as_percent_of_their_mean_size": 66.1}}}, {"quantity": "the tetragonal phase's mean static permittivity", "methods_and_checks": ["DFT, for one domain at 0 K, from structures that the learned potential PET-MAD proposed. Each functional has its own relaxations. Against measurements, the static permittivity of stress-free cells in r²SCAN+rVV10 had errors of −31 to +145% (8 values) in HfO2 and its alloys and −11 to +27% (6 values) in ZrO2 and its alloys."], "members": [{"member": "Al", "note": "No value in r²SCAN+rVV10. It relaxed to a structure nearer to the polar phase."}, {"member": "Ga", "note": "In every method the tetragonal cell has distorted with the cell's own period, and only 46 to 79% of the Hf and Zr that could have eight bonds keep them. That can halve its permittivity. In r²SCAN+rVV10 the tetragonal cell would deform if it were wholly free, so its permittivity is only that of a held cell. The other methods weren't tested for that. The tetragonal phase's ions don't respond linearly to fields of ±1 MV/cm in r²SCAN+rVV10, so its linear values may hold only for much smaller ones.", "PBEsol": 42.7, "LDA": 38.6, "HSE06": 44.9}, {"member": "In", "note": "In HSE06 the tetragonal cell has distorted with the cell's own period, and only 71% of the Hf and Zr that could have eight bonds keep them. That can halve its permittivity. The other methods are in a less distorted form.", "r²SCAN+rVV10": 58.4, "r²SCAN": 71.5, "PBEsol": 70.0, "LDA": 56.6, "HSE06": 117.8}, {"member": "Sc", "r²SCAN+rVV10": 46.4, "r²SCAN": 50.0, "PBEsol": 50.5, "LDA": 40.3, "HSE06": 53.8}, {"member": "Y", "r²SCAN+rVV10": 35.6, "r²SCAN": 37.4, "PBEsol": 38.3, "LDA": 36.0, "HSE06": 36.2}, {"member": "La", "note": "In r²SCAN+rVV10, r²SCAN, PBEsol and HSE06 the tetragonal cell has distorted with the cell's own period, and only 71 to 79% of the Hf and Zr that could have eight bonds keep them. That can halve its permittivity.", "r²SCAN+rVV10": 36.2, "r²SCAN": 38.0, "PBEsol": 38.9, "LDA": 35.4, "HSE06": 37.8}, {"member": "Gd", "r²SCAN+rVV10": 35.8, "r²SCAN": 37.6, "PBEsol": 38.4, "LDA": 35.5, "HSE06": 36.6}, {"member": "Lu", "r²SCAN+rVV10": 36.5, "r²SCAN": 38.6, "PBEsol": 39.6, "LDA": 36.1, "HSE06": 37.0}]}, {"quantity": "the monoclinic phase's mean static permittivity", "methods_and_checks": ["DFT, for one domain at 0 K, from structures that the learned potential PET-MAD proposed. Each functional has its own relaxations. Against measurements, the static permittivity of stress-free cells in r²SCAN+rVV10 had errors of −31 to +145% (8 values) in HfO2 and its alloys and −11 to +27% (6 values) in ZrO2 and its alloys."], "members": [{"member": "Al", "r²SCAN+rVV10": 21.1, "r²SCAN": 21.2, "PBEsol": 21.8, "LDA": 20.5, "HSE06": 20.3}, {"member": "Ga", "r²SCAN+rVV10": 21.7, "r²SCAN": 22.0, "PBEsol": 22.6, "LDA": 21.2, "HSE06": 21.1}, {"member": "In", "r²SCAN+rVV10": 21.1, "r²SCAN": 21.4, "PBEsol": 22.0, "LDA": 20.8, "HSE06": 20.7}, {"member": "Sc", "r²SCAN+rVV10": 21.1, "r²SCAN": 21.4, "PBEsol": 22.0, "LDA": 20.8, "HSE06": 20.5}, {"member": "Y", "r²SCAN+rVV10": 21.3, "r²SCAN": 21.5, "PBEsol": 22.1, "LDA": 20.8, "HSE06": 20.7}, {"member": "La", "note": "In r²SCAN the monoclinic cell lies 26% of the way from the pure phase to the tetragonal phase, so its permittivity can be far from an undistorted one's.", "r²SCAN+rVV10": 23.7, "r²SCAN": 26.9, "PBEsol": 24.3, "LDA": 22.7, "HSE06": 26.7}, {"member": "Gd", "r²SCAN+rVV10": 21.8, "r²SCAN": 22.1, "PBEsol": 22.5, "LDA": 21.2, "HSE06": 21.2}, {"member": "Lu", "r²SCAN+rVV10": 21.0, "r²SCAN": 21.2, "PBEsol": 21.8, "LDA": 20.6, "HSE06": 20.4}], "agreement": {"margin": 0.2, "all methods": {"on_each_member's_sign": {"agree": 8, "disagree": 0}, "on_each_pair's_order": {"agree": 17, "disagree": 0, "too_close_to_tell": 11}}, "r²SCAN against r²SCAN+rVV10": {"on_each_member's_sign": {"agree": 8, "disagree": 0}, "on_each_pair's_order": {"agree": 18, "disagree": 0, "too_close_to_tell": 10}, "mean_difference": 0.612, "mean_absolute_difference_as_percent_of_the_mean_size": 2.8, "mean_absolute_difference_in_changes_between_members_as_percent_of_their_mean_size": 92.2}, "PBEsol against r²SCAN+rVV10": {"on_each_member's_sign": {"agree": 8, "disagree": 0}, "on_each_pair's_order": {"agree": 18, "disagree": 0, "too_close_to_tell": 10}, "mean_difference": 0.788, "mean_absolute_difference_as_percent_of_the_mean_size": 3.6, "mean_absolute_difference_in_changes_between_members_as_percent_of_their_mean_size": 15.2}, "LDA against r²SCAN+rVV10": {"on_each_member's_sign": {"agree": 8, "disagree": 0}, "on_each_pair's_order": {"agree": 17, "disagree": 0, "too_close_to_tell": 11}, "mean_difference": -0.525, "mean_absolute_difference_as_percent_of_the_mean_size": 2.4, "mean_absolute_difference_in_changes_between_members_as_percent_of_their_mean_size": 28.7}, "HSE06 against r²SCAN+rVV10": {"on_each_member's_sign": {"agree": 8, "disagree": 0}, "on_each_pair's_order": {"agree": 18, "disagree": 0, "too_close_to_tell": 10}, "mean_difference": -0.15, "mean_absolute_difference_as_percent_of_the_mean_size": 4.2, "mean_absolute_difference_in_changes_between_members_as_percent_of_their_mean_size": 113.1}}}]}